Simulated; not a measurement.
{"material": "amorphous Al₄₃Ge₂₉P₁₉Si₉ oxide", "family": "silicate glasses and oxynitrides", "design": {"base": "Al", "second": "Si", "second_percent": 9, "third": "Ge", "third_percent": 29, "fourth": "P", "fourth_percent": 19, "nitrogen": 0}, "nominal_atomic_percent": {"Al": 14.93, "Ge": 10.07, "O": 65.28, "P": 6.6, "Si": 3.12}, "method": "One cell of this glass, which learned potentials quenched from the melt and DFT then relaxed. One cell's values scatter about the glass's. Springs kept the hot anions from pairing. So fast a quench leaves more disorder than a real glass has, and the composition may really crystallise or unmix. VASP then calculated the cells in r²SCAN+rVV10 at one k-point, without spin. A cell counts as relaxed if no force is over 0.15 eV/Å. A learned potential proposes how the ions follow a strain or a field, and directions in which it slides are pinned. That can leave one cell's modulus a fifth too high. The moduli are Voigt's averages, an upper bound. Neighbours are counted within 1.32 times the cation's usual distance to its three nearest anions, and their means are over the cations. The mean bond length averages each kind of bond's median. The formation energy is from the elements' crystals and molecules, whose runs had their own cutoff and k-meshes, with no correction. The electrons' responses are plain r²SCAN's. The spectrum is of independent electrons on a finer mesh, with the empty bands raised by HSE06's shift. Tauc's line is fitted where α is 30,000 to 200,000 per cm, and no gap is given where it ends well below the cells' lowest transitions. The index is at 633 nm, from ε∞ in a finite field, with that spectrum's dispersion.", "check_against_measurements": {"summary": "Against measurements on dense films and bulk glasses of oxides and oxynitrides, this method's mean error, and its root-mean-square error in a change, were: density 1% low and 5% (45 cases); Young's modulus 18% low and 21% (29 cases); index 1% high and 3% (34 cases); dielectric constant κ 3% low and 37% (76 cases); Tauc gap 13% low and 23% (31 cases, and 1 with no value). Over amorphous materials of all sorts, they were 1% high and 2% for 50 bond lengths, and 1% high and 13% for 53 coordination numbers. No formation energy or thermal conductivity was compared.", "properties": {"density": {"bar": "met", "least_change_taken_as_resolved": "12%"}, "Young's modulus": {"bar": "missed, with an error in a change of 21% (23% among films), against a bar of 11% and 64% for predicting no change", "least_change_taken_as_resolved": "26%"}, "refractive index": {"bar": "missed, with an error in a change of 4.1% among films, against a bar of 3.5% and 19% for predicting no change", "least_change_taken_as_resolved": "7%"}, "dielectric constant κ": {"bar": "missed, with an error in a change of 37% (45% among films), against a bar of 15% and 90% for predicting no change", "least_change_taken_as_resolved": "45%"}, "Tauc gap": {"bar": "missed, with an error in a change of 23%, against a bar of 9% and 39% for predicting no change", "least_change_taken_as_resolved": "26%"}, "mean bond length": {"bar": "missed, with an error in a change of 2.7% among films, against a bar of 2% and 22% for predicting no change", "least_change_taken_as_resolved": "4%"}, "mean coordination number": {"bar": "missed, with an error in a change of 13% (15% among films), against a bar of 10% and 69% for predicting no change", "least_change_taken_as_resolved": "17%"}}}, "atoms_in_the_cell": {"Al": 15, "Ge": 10, "O": 66, "P": 7, "Si": 3}, "density_g_per_cm3": 3.023, "mean_coordination": 4.057, "mean_bond_length_angstrom": 1.708, "formation_energy_ev_per_atom": -2.557, "failures": ["It gave no elastic constants. They came out unstable, which this method's noise can cause."], "structure_from_the_learned_potential": {"cubic_cell_side_angstrom": 11.099, "positions_angstrom": {"Al": [[5.243, 7.771, 5.125], [0.873, 7.006, 1.403], [9.211, 7.643, 2.253], [10.27, 4.427, 9.233], [2.513, 8.896, 2.88], [6.569, 10.018, 7.798], [7.527, 3.397, 3.787], [2.909, 2.207, 1.138], [1.303, 8.392, 9.505], [4.356, 10.595, 9.826], [0.364, 7.375, 4.516], [9.735, 0.352, 5.024], [6.541, 4.026, 7.511], [7.438, 0.766, 10.016], [2.832, 1.726, 4.658]], "Ge": [[9.891, 6.45, 7.01], [7.079, 7.018, 8.7], [4.995, 2.429, 9.331], [5.967, 1.677, 6.032], [1.357, 10.473, 0.403], [7.372, 9.437, 3.807], [4.959, 2.151, 2.952], [5.128, 4.277, 0.52], [1.563, 4.452, 4.478], [9.43, 9.141, 8.386]], "O": [[8.819, 5.072, 10.097], [8.42, 10.746, 4.144], [7.198, 6.955, 10.479], [4.007, 8.043, 6.361], [2.281, 9.796, 10.168], [2.305, 3.714, 0.695], [5.601, 0.566, 2.501], [4.627, 1.847, 4.844], [1.221, 5.993, 5.112], [10.625, 1.445, 3.873], [8.57, 5.384, 6.413], [4.738, 10.321, 0.491], [4.584, 4.049, 9.954], [6.514, 5.447, 8.413], [10.967, 10.331, 5.533], [8.327, 0.171, 0.345], [10.733, 10.677, 11.019], [6.564, 2.258, 10.059], [5.227, 2.786, 7.516], [6.875, 4.711, 0.534], [9.495, 1.32, 6.484], [4.035, 9.711, 2.785], [2.889, 4.744, 3.335], [8.81, 7.384, 8.18], [2.544, 7.765, 8.389], [3.169, 1.973, 2.912], [0.1, 2.738, 1.786], [8.847, 9.307, 10.066], [6.009, 3.496, 2.965], [5.989, 9.302, 4.825], [2.131, 9.642, 6.845], [10.871, 7.415, 2.834], [8.701, 6.301, 1.212], [11.001, 3.948, 3.944], [2.286, 0.135, 4.815], [2.511, 7.192, 2.26], [4.679, 2.625, 1.075], [7.724, 2.76, 7.483], [6.22, 10.723, 9.416], [6.735, 6.921, 5.619], [3.867, 1.179, 9.609], [1.636, 8.723, 4.446], [0.457, 5.346, 1.485], [10.05, 3.075, 8.146], [6.335, 4.512, 5.84], [8.791, 1.03, 8.893], [7.866, 5.146, 4.049], [10.291, 7.573, 5.8], [1.993, 0.904, 0.652], [5.962, 0.164, 6.75], [6.48, 9.475, 2.14], [7.251, 2.128, 4.962], [8.315, 9.94, 7.383], [9.313, 9.186, 1.387], [8.954, 2.996, 2.859], [4.467, 5.612, 1.416], [0.737, 7.592, 10.902], [10.879, 5.631, 8.113], [0.1, 3.757, 10.451], [1.311, 9.505, 1.824], [6.21, 8.308, 8.079], [0.007, 8.954, 8.431], [8.19, 7.945, 3.575], [4.138, 9.716, 8.268], [4.502, 6.869, 3.833], [2.053, 3.074, 5.377]], "P": [[7.928, 5.734, 0.038], [3.25, 8.754, 7.468], [9.322, 10.116, 0.206], [9.049, 2.018, 7.745], [7.369, 5.573, 5.413], [10.433, 2.753, 3.124], [5.187, 10.27, 1.941]], "Si": [[1.416, 10.069, 5.439], [0.733, 3.966, 0.771], [3.649, 6.053, 2.755]]}}, "structure_relaxed_by_dft": {"cubic_cell_side_angstrom": 11.097, "positions_angstrom": {"Al": [[5.244, 7.767, 5.137], [0.87, 6.981, 1.412], [9.209, 7.645, 2.251], [10.254, 4.433, 9.239], [2.507, 8.894, 2.883], [6.587, 10.024, 7.782], [7.529, 3.409, 3.748], [2.902, 2.206, 1.148], [1.312, 8.371, 9.511], [4.389, 10.593, 9.82], [0.352, 7.383, 4.518], [9.729, 0.351, 5.032], [6.515, 4.031, 7.508], [7.445, 0.776, 10.012], [2.84, 1.724, 4.666]], "Ge": [[9.893, 6.443, 7.005], [7.08, 7.024, 8.702], [4.987, 2.433, 9.334], [5.991, 1.694, 6.028], [1.357, 10.469, 0.403], [7.366, 9.434, 3.81], [4.958, 2.146, 2.953], [5.139, 4.27, 0.534], [1.556, 4.45, 4.489], [9.444, 9.135, 8.369]], "O": [[8.816, 5.093, 10.096], [8.416, 10.745, 4.148], [7.188, 6.96, 10.488], [4.019, 8.035, 6.378], [2.275, 9.777, 10.17], [2.301, 3.707, 0.678], [5.59, 0.551, 2.511], [4.636, 1.848, 4.842], [1.189, 5.99, 5.12], [10.593, 1.441, 3.869], [8.575, 5.379, 6.397], [4.756, 10.325, 0.484], [4.592, 4.061, 9.96], [6.529, 5.446, 8.415], [10.972, 10.342, 5.553], [8.328, 0.167, 0.337], [10.726, 10.679, 11.018], [6.565, 2.263, 10.06], [5.208, 2.795, 7.514], [6.888, 4.719, 0.55], [9.489, 1.336, 6.478], [4.032, 9.693, 2.76], [2.878, 4.748, 3.341], [8.815, 7.377, 8.183], [2.555, 7.753, 8.394], [3.156, 1.974, 2.917], [0.119, 2.721, 1.802], [8.857, 9.309, 10.049], [6.0, 3.507, 2.944], [5.979, 9.302, 4.83], [2.146, 9.627, 6.844], [10.869, 7.407, 2.834], [8.708, 6.308, 1.213], [10.992, 3.938, 3.95], [2.302, 0.127, 4.819], [2.5, 7.189, 2.267], [4.672, 2.61, 1.076], [7.687, 2.744, 7.454], [6.239, 10.727, 9.402], [6.739, 6.917, 5.621], [3.872, 1.167, 9.603], [1.627, 8.719, 4.447], [0.453, 5.324, 1.496], [9.997, 3.106, 8.133], [6.325, 4.522, 5.839], [8.784, 1.043, 8.877], [7.854, 5.15, 4.043], [10.283, 7.589, 5.805], [1.997, 0.905, 0.637], [5.978, 0.177, 6.744], [6.48, 9.464, 2.138], [7.259, 2.142, 4.929], [8.334, 9.94, 7.359], [9.311, 9.176, 1.371], [8.961, 3.015, 2.83], [4.465, 5.611, 1.418], [0.741, 7.587, 10.917], [10.883, 5.632, 8.119], [0.062, 3.73, 10.462], [1.308, 9.528, 1.844], [6.219, 8.321, 8.075], [0.022, 8.925, 8.425], [8.196, 7.943, 3.581], [4.138, 9.706, 8.279], [4.504, 6.869, 3.839], [2.055, 3.071, 5.386]], "P": [[7.929, 5.744, 0.044], [3.259, 8.745, 7.478], [9.32, 10.112, 0.198], [9.027, 2.03, 7.729], [7.366, 5.571, 5.41], [10.428, 2.751, 3.124], [5.189, 10.261, 1.936]], "Si": [[1.422, 10.065, 5.446], [0.726, 3.946, 0.771], [3.647, 6.054, 2.76]]}}, "run_times": ["melt and quench on the learned potential PET-MAD-S 1.6 (with VASP's single points, to correct its pressure), 6 runs (98 to 103 atoms): 7,065 to 11,430 s each on 4 vCPUs (AMD EPYC).", "r²SCAN+rVV10 relaxation in VASP, 6 runs (98 to 103 atoms): 486 to 779 s each on 16 vCPUs (AMD EPYC, Intel Xeon).", "r²SCAN response to a field in VASP, 4 runs (101 to 103 atoms): 1,489 to 2,395 s each on 16 vCPUs (AMD EPYC, Intel Xeon).", "r²SCAN+rVV10 force constants in VASP, 4 runs (101 to 103 atoms): 1,213 to 1,364 s each on 16 vCPUs (AMD EPYC, Intel Xeon).", "r²SCAN+rVV10 elastic constants in VASP, 5 runs (98 to 103 atoms): 1,614 to 2,732 s each on 16 vCPUs (AMD EPYC).", "HSE06 levels in VASP, 4 runs (101 to 103 atoms): 233 to 321 s each on 16 vCPUs (AMD EPYC, Intel Xeon).", "r²SCAN optical spectrum in VASP, 4 runs (101 to 103 atoms): 643 to 957 s each on 16 vCPUs (AMD EPYC, Intel Xeon).", "r²SCAN response to a field in VASP (again, by damped steps, as the Born charges had missed their sum rule), 2 runs (101 to 103 atoms): 2,344 to 3,270 s each on 16 vCPUs (AMD EPYC, Intel Xeon).", "r²SCAN+rVV10 elastic constants in VASP, with no result: 1,780 s on 16 vCPUs (AMD EPYC)."]}